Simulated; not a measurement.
{"formula": "HfO2", "space_group": "P2_1/c", "property": "point defect", "of": {"defect": "As on Hf's site"}, "method": {"name": "r²SCAN supercell at one k-point, searched from several starting structures in PBEsol, relaxed in VASP, given its energies by single points in our DFT code, corrected for its size, and set against HSE06's band edges, with VASP's changes of energy in a larger supercell of 144 atoms", "program": "VASP 6.6.1 for the supercells' structures, with our DFT code for their energies, our DFT code for the band edges and the permittivity, and pydefect 0.10.1 for the correction", "known_error": "Twenty donors' levels were 0.15 eV from measured ones on average, but the seven deeper than 0.1 eV were 0.4 off and the worst 1.4; formation energies were 0.5 eV off for Schottky and Frenkel pairs, nearly all in halides, and a like calculation of neutral oxygen vacancies was 0.8 eV off; those tests had no larger supercell. All those tests but the oxygen vacancies' had VASP's energies for the supercells, and not our DFT code's. The cells weren't relaxed again in our DFT code, which would usually change the energies only slightly. A capture's relaxation and emission peak are more sensitive to that."}, "notes": ["Charges from +1 to −1 were calculated, in a supercell of 72 atoms whose images lie 9.5 Å apart. There, at one mean-value k-point, away from Γ, VASP relaxed 22 defect structures with PBEsol, and then, with r²SCAN, the best at each charge that the defect held. A relaxation stops, often at its first step in the second functional, once it is predicted to gain under 4 meV more in the first or 8 meV in the second, and that gain is counted. One that runs out of steps may have up to 50 meV left. The size correction (after Kumagai and Oba) uses a static permittivity of 15 to 20 by axis.", "The remaining notes are on the crystal's structure and ground state.", "The gap in r²SCAN is typically 20 to 30% too narrow, by our tests."], "caution": "Some of these results are doubtful; see the notes after them.", "structure": {"cell": {"a": 5.115, "b": 5.181, "c": 5.296, "beta": 99.48}, "sites": [["Hf", "4e", 0.2238, 0.0419, 0.2918], ["O", "4e", 0.0519, 0.7424, 0.5216], ["O", "4e", 0.4302, 0.1667, 0.6556]], "relaxed_in": "r²SCAN", "starting_structure": "a measured one from the Crystallography Open Database"}, "values": {"host_band_gap_eV": 5.69, "stable_charges": [1, -1], "transition_levels": [{"charges": "+1/-1", "above_valence_band_eV": 2.25, "below_conduction_band_eV": 3.43}], "formation_energy_with_fermi_level_at_valence_band_top_eV": {"+1": -0.82, "0": 1.77, "-1": 3.69}, "formation_energy_with_fermi_level_in_mid_gap_eV": 0.84, "growth_for_these_energies": {"favours_the_defect": "most", "chemical_potentials_from_elements_at_0_K_eV": {"As": -0.72, "Hf": -8.15}, "in_equilibrium_with": ["solid As₂O₃ from the Materials Project", "solid Hf₂O(AsO₄)₂ (structure by analogy)"]}, "capture_of_a_carrier": {"charge_before": 1, "captures": "electron", "zero_phonon_line_eV": 3.09, "relaxation_energy_eV": null, "mean_phonon_energy_meV": null, "huang_rhys_factor": null, "classical_barrier_to_nonradiative_capture_eV": null, "emission_peak_if_radiative_eV": null, "emission_width_at_300_K_eV": null}}, "ground_state": {"method": "r²SCAN", "program": "our DFT code", "energy_above_hull_meV_per_atom": 0, "magnetic_order": "none"}, "notes_on_the_results": {"notes": ["Aligned by the mean electrostatic potential, HSE06's valence-band top lies 0.69 eV below r²SCAN's, and its conduction-band bottom 0.45 eV above r²SCAN's, whose gap is 4.55 eV with the supercell's settings. These values leave out spin–orbit coupling, which hardly changes the ground state's gap. Unless it is said below, a deep level stays put while those edges move, so its depth changes by that edge's shift.", "The formation energies and levels are from single points in our DFT code with r²SCAN, at the same k-point, on the structures that VASP relaxed: the perfect cell's and the defect's at charges of +1, 0 and −1, and also as the trapped hole distorts it. The elements' energies are our DFT code's too, as the chemical potentials are. The structures, the spins, the orbitals that decide which states count, the changes in the larger supercell and the relaxation that follows a capture are VASP's. So are r²SCAN's own gap and band edges above.", "With r²SCAN, VASP also relaxed the states that are stable or nearly so in a larger supercell, of 144 atoms whose images lie 12.4 Å apart, and corrected them likewise. That changed their energies by +0.03 eV at +1, +0.01 eV at 0, +0.03 eV at 0 with the hole trapped and 0.00 eV at −1. The results include those changes, while the structures, the relaxation that follows a capture and any other state's energy are the first cell's. Counting from the valence-band top, the first cell alone gave (+1/−1) at 2.27 eV.", "The level (+1/−1) takes more than one electron at once (negative U), and there the charge 0 lies 0.34 eV higher.", "At a charge of +1, it has 6 O at 1.82 to 2.09 Å, where Hf had 7 O at 2.04 to 2.25 Å (of which 1 O is now 2.91 Å away), and lies 0.3 Å off the site. At a charge of −1, it has 3 O at 1.82 to 1.86 Å, where Hf had 7 O at 2.04 to 2.25 Å (of which 4 O are now 2.58 to 2.71 Å away), and lies 0.4 Å off the site.", "At a charge of +1 the defect can capture an electron from the conduction-band bottom, which frees 3.09 eV. The energy that the atoms then give to phonons is too sensitive to the small forces that were left on the initial structure, so it isn't given, and nor is what follows from it. Any error in HSE06's gap passes into these energies. This capture is at the level (+1/0), 2.59 eV above the valence-band top and 3.09 eV below the conduction-band bottom. That isn't among the levels above, since the state at a charge of 0 misses being stable by 0.34 eV where it comes nearest. In that state, with one unpaired electron and 58% of the atoms' spin on one As and two O, it has 5 O at 1.81 to 2.41 Å, where Hf had 7 O at 2.04 to 2.25 Å (of which 2 O are now 2.38 to 2.71 Å away), and lies 0.3 Å off the site.", "O₂ is taken as no richer than at 1000 K and 1 bar, and all else is at 0 K. With the Fermi level less than 0.82 eV above the valence-band top, or less than 2.00 eV below the conduction-band bottom, its energy is below zero, so it would form until it had pushed the Fermi level back.", "Only the nearest neighbours are listed, so longer bonds may be left out. HSE06 often makes so wide a gap too narrow, by a few tenths of an eV or, in the widest, by over 2 eV, so levels may lie further from one edge or both than is given, and one just inside the true gap may be missed. The edges' error also passes into the formation energies of charged states, and of those with a shallow or localised carrier.", "The functionals r²SCAN, HSE06 and DD-RSH-CAM agree that this defect can turn positive (a donor level) or negative (an acceptor level), and that it is stable at a charge of +1 and −1. A level counts here however deep it is, and needn't dope the crystal. The one level that can be compared is (+1/−1): r²SCAN, HSE06 and DD-RSH-CAM put it 40%, 39% and 43% of the way up their gaps, and differ by 4% of the gap. These results aren't independent: each hybrid starts from r²SCAN's structures and spins and tries no other charge, and r²SCAN takes HSE06's band edges. The programs differ too, since r²SCAN's energies are our DFT code's and a hybrid's are VASP's, which can account for part of any disagreement. In r²SCAN, the two programs put this defect's levels up to 0.09 eV apart, or 1.6% of the gap."]}, "run_times": {"this_property": ["Our DFT code, r²SCAN single point, 6 runs: from 15 s (12 atoms, 72 k-points) to 1.7 min (72 atoms, 1 k-point, spin-polarised) on 4 vCPUs (Intel Xeon), summing to 4.6 min.", "Our DFT code, HSE06 single point with band energies (12 atoms, 40 k-points, bands at 5 k-points): 63 s on 16 vCPUs (Intel Xeon).", "Our DFT code, r²SCAN single point with band energies, 2 runs (12 atoms, 126 k-points): 9 s (bands at 16 k-points) and 15 s (bands at 4 k-points) on 4 vCPUs (Intel Xeon).", "Our DFT code, r²SCAN DFPT Γ-point phonons, permittivity and Born charges with their ground state (12 atoms, 72 k-points, further k-points of its own for the field's response): 29 s on 16 vCPUs (Intel Xeon).", "pydefect, finite-size charge corrections, 33 runs: 1 to 6 s each on 4 vCPUs (AMD EPYC), summing to 1.7 min.", "Its runs, timed or not, include those on the perfect crystal, and any on an element, but not those behind its hull of competing phases."]}}